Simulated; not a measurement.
{"formula": "BaZnSbH", "space_group": "P3m1", "property": "band gap", "method": {"name": "HSE06, without phonons or spin–orbit coupling, but for the values that name the coupling", "program": "dft", "known_error": "In our tests on 150 semiconductors to which it gave 1 to 4 eV, HSE06 missed the measured gap by 0.3 eV on average, and was up to about 1 eV too narrow in ionic ones."}, "notes": ["The change that spin–orbit coupling makes to the gap is from HSE06 made self-consistent with it.", "In our tests on 16 gaps under 4 eV, HSE06 with the coupling was 0.2 eV narrower than measured on average, and it can be 1 eV narrower in an ionic crystal."], "structure": {"cell": {"a": 4.563, "c": 5.22}, "sites": [["Ba", "1a", 0, 0, 0], ["Zn", "1b", "1/3", "2/3", 0.4201], ["Sb", "1c", "2/3", "1/3", 0.5353], ["H", "1b", "1/3", "2/3", 0.0945]], "relaxed_in": "r²SCAN", "starting_structure": "a calculated one from the Alexandria database"}, "values": {"band_gap_eV": 1.65, "gap_type": "indirect", "valence_top_at": "A", "conduction_bottom_at": "Γ", "least_direct_gap_eV": 1.98, "least_direct_gap_at": "A", "band_gap_with_spin_orbit_eV": 1.45, "least_direct_gap_with_spin_orbit_eV": 1.77}, "ground_state": {"method": "r²SCAN", "program": "dft", "energy_above_hull_meV_per_atom": 0, "band_gap_eV": 1.35, "band_gap_with_spin_orbit_eV": 1.17, "magnetic_order": "none"}, "run_times": {"this_property": ["HSE06 single point with band energies (4 atoms, 144 k-points, bands at 1 k-point): 19 s on 16 vCPUs (Intel Xeon).", "HSE06 single point (4 atoms, 4×4×4 k-mesh): 10 s on 16 vCPUs (Intel Xeon).", "HSE06+SOC single point (4 atoms, 4×4×4 k-mesh): 22 s on 16 vCPUs (Intel Xeon).", "Together these used 14 vCPU-minutes."]}}